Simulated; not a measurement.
{"formula": "C13H17NO2S", "space_group": "P-1", "property": "relaxed structure and formation energy", "method": {"name": "r²SCAN+rVV10", "program": "dft", "known_error": "On molecular and organic crystals with hydrogen in our tests, none with a Hubbard U, it put 14 formation energies 0.1 eV per atom below their measured enthalpies, and made volumes 5% too small, on average. Its competing phases and elements may have used any of our builds. Put on one zero, their energies agreed within 0.13 meV per atom in nine of ten, but about one magnetic run in fifty ended in another state."}, "notes": ["A learned potential took the relaxation's first steps, and DFT finished it. No distortion of lower symmetry was looked for, except any that an order of spins or orbitals brings, so the crystal may be unstable against one.", "The hull is built from a list of measured and predicted phases of these elements, in the same method. Most of those were relaxed by a learned potential and then loosely by DFT, which in a few left the potential's cell as it was.", "The formation energy leaves out zero-point energy, which matters with so much hydrogen.", "The cohesive energy is relative to free atoms, and not to free molecules.", "An organic compound can lie far above the hull and still keep, since its bonds change only over high barriers.", "The groups are judged by their atoms' distances, and leave out bonds to metals.", "A label such as C1 counts that element's sites, in the structure's order.", "The formation energy is relative to graphite, H₂ molecules, O₂ molecules, N₂ molecules and orthorhombic S₈.", "Our list of phases has no other structure of this formula, so none was compared.", "In a crystal of molecules, the gap in r²SCAN+rVV10 was typically 35 to 45% narrower than by G₀W₀ in our tests."], "structure": {"cell": {"a": 7.101, "b": 8.842, "c": 10.703, "alpha": 100.85, "beta": 100.81, "gamma": 107.01}, "sites": [["C", "2i", 0.2006, 0.4291, 0.2177], ["C", "2i", 0.2028, 0.5776, 0.2898], ["C", "2i", 0.2224, 0.2493, 0.0128], ["C", "2i", 0.2289, 0.4109, 0.0907], ["C", "2i", 0.2313, 0.7126, 0.2361], ["C", "2i", 0.2398, 0.8745, 0.3125], ["C", "2i", 0.2592, 0.5468, 0.038], ["C", "2i", 0.259, 0.695, 0.1091], ["C", "2i", 0.2563, 0.0136, 0.5242], ["C", "2i", 0.258, 0.8655, 0.6869], ["C", "2i", 0.2579, 0.8969, 0.8298], ["C", "2i", 0.2765, 0.3227, 0.6501], ["C", "2i", 0.2832, 0.491, 0.6348], ["H", "2i", 0.0671, 0.1774, 0.953], ["H", "2i", 0.1197, 0.769, 0.6242], ["H", "2i", 0.1414, 0.2625, 0.68], ["H", "2i", 0.1447, 0.4846, 0.5659], ["H", "2i", 0.1269, 0.9313, 0.8454], ["H", "2i", 0.1803, 0.3255, 0.2607], ["H", "2i", 0.1869, 0.5928, 0.3895], ["H", "2i", 0.2687, 0.1768, 0.077], ["H", "2i", 0.2478, 0.7848, 0.8608], ["H", "2i", 0.2821, 0.8004, 0.0685], ["H", "2i", 0.2821, 0.5346, 0.9396], ["H", "2i", 0.2946, 0.5693, 0.7297], ["H", "2i", 0.3193, 0.2644, 0.9448], ["H", "2i", 0.3907, 0.8362, 0.6683], ["H", "2i", 0.4143, 0.5501, 0.6003], ["H", "2i", 0.3976, 0.9935, 0.8906], ["H", "2i", 0.4114, 0.3289, 0.7215], ["O", "2i", 0.2447, 0.9891, 0.2614], ["O", "2i", 0.2645, 0.0165, 0.6492], ["N", "2i", 0.2434, 0.8807, 0.4424], ["S", "2i", 0.2667, 0.2007, 0.49]], "relaxed_in": "r²SCAN+rVV10", "before_relaxation": {"source": "a measured one from the Crystallography Open Database", "space_group": "P-1", "cell": {"a": 7.247, "b": 8.887, "c": 10.737, "alpha": 100.69, "beta": 99.98, "gamma": 107.31}, "sites": [["C", "2i", 0.2074, 0.4325, 0.2185], ["C", "2i", 0.2106, 0.5801, 0.2895], ["C", "2i", 0.2257, 0.2548, 0.015], ["C", "2i", 0.2305, 0.4153, 0.0919], ["C", "2i", 0.2342, 0.7128, 0.2367], ["C", "2i", 0.2399, 0.8732, 0.311], ["C", "2i", 0.2545, 0.5478, 0.0396], ["C", "2i", 0.2542, 0.6947, 0.1091], ["C", "2i", 0.2579, 0.0096, 0.5199], ["C", "2i", 0.2605, 0.8634, 0.6821], ["C", "2i", 0.2679, 0.8969, 0.8243], ["C", "2i", 0.2713, 0.3125, 0.6447], ["C", "2i", 0.2735, 0.4786, 0.6291], ["H", "2i", 0.091, 0.194, 0.9601], ["H", "2i", 0.1361, 0.7741, 0.632], ["H", "2i", 0.1534, 0.2594, 0.6756], ["H", "2i", 0.1531, 0.4668, 0.5646], ["H", "2i", 0.1537, 0.9288, 0.8395], ["H", "2i", 0.1892, 0.3425, 0.2566], ["H", "2i", 0.1963, 0.5905, 0.3767], ["H", "2i", 0.2629, 0.1921, 0.075], ["H", "2i", 0.263, 0.7986, 0.8545], ["H", "2i", 0.2676, 0.7834, 0.0697], ["H", "2i", 0.2718, 0.5379, 0.9531], ["H", "2i", 0.2772, 0.5464, 0.7133], ["H", "2i", 0.3201, 0.2732, 0.9595], ["H", "2i", 0.3754, 0.8314, 0.6652], ["H", "2i", 0.3915, 0.5302, 0.5993], ["H", "2i", 0.3918, 0.9854, 0.8725], ["H", "2i", 0.3927, 0.3227, 0.7092], ["O", "2i", 0.2428, 0.9849, 0.2609], ["O", "2i", 0.2677, 0.0126, 0.6444], ["N", "2i", 0.2465, 0.878, 0.4408], ["S", "2i", 0.2624, 0.1935, 0.4864]]}}, "values": {"formation_energy_eV_per_atom": -0.181, "energy_above_hull_meV_per_atom": 155, "cohesive_energy_eV_per_atom": 4.7, "band_gap_eV": 3.3, "gap_is_direct": true, "least_direct_gap_eV": 3.3, "density_g_per_cm3": 1.37, "volume_Å3_per_atom": 8.97, "magnetic_order": "none", "covalent_groups_of_non_metals_per_formula_unit": {"C13H17NO2S": 1}, "dimensions_of_bonding": 0, "is_polar": false, "nearest_neighbours_Å": {"C–H": 1.08, "C–O": 1.23, "C–N": 1.29, "C–C": 1.39, "C–S": 1.74}, "neighbours": {"C1, C2, C7 and C8": "1 H at 1.08 to 1.09 Å and 2 C at 1.39 to 1.40 Å (C–C–C 121°)", "C3, C11 and C13": "3 H at 1.09 to 1.10 Å and 1 C at 1.50 to 1.52 Å", "C4 and C5": "3 C at 1.40 to 1.50 Å", "C6": "1 O at 1.23 Å, 1 N at 1.38 Å and 1 C at 1.49 Å", "C9": "1 N at 1.29 Å, 1 O at 1.32 Å (N–C–O 120°) and 1 S at 1.74 Å", "C10": "2 H at 1.09 Å (109° apart), 1 O at 1.46 Å and 1 C at 1.50 Å (O–C–C 107°)", "C12": "2 H at 1.09 Å (109° apart), 1 C at 1.52 Å and 1 S at 1.82 Å (C–C–S 107°)", "H1, H2, H3, H4, H5, H6, H7, H8, H9, H10, H11, H12, H13, H14, H15, H16 and H17": "1 C at 1.08 to 1.10 Å", "O1": "1 C at 1.23 Å", "O2": "2 C at 1.32 and 1.46 Å (117° apart)", "N": "2 C at 1.29 and 1.38 Å (121° apart)", "S": "2 C at 1.74 and 1.82 Å (101° apart)"}, "lowest_mixture_of_other_formulas": [{"formula": "CH4", "space_group": "I-43m", "share_of_atoms": 0.331, "formation_energy_eV_per_atom": -0.258, "structure_is_from": "the Materials Project"}, {"formula": "C", "share_of_atoms": 0.316}, {"formula": "H2O", "space_group": "R-3", "share_of_atoms": 0.176, "formation_energy_eV_per_atom": -1.067, "structure_is_from": "the Materials Project"}, {"formula": "(NH4)2S", "space_group": "Fm-3m", "share_of_atoms": 0.121, "formation_energy_eV_per_atom": -0.377, "structure_is_from": "OQMD"}, {"formula": "(NH4)2S5", "space_group": "P2_1/c", "share_of_atoms": 0.055, "formation_energy_eV_per_atom": -0.3, "structure_is_from": "the Materials Project"}], "energy_above_that_mixture_meV_per_atom": 155}, "measured": ["Measured at 120 K: a = 7.247 Å, b = 8.887 Å, c = 10.737 Å, α = 100.69°, β = 99.98° and γ = 107.31° (Insuasty et al., Acta Crystallographica C, 2010; COD 2017548). The relaxed volume is 3.1% smaller. In the measured cell, the relaxed fractional coordinates put every atom but H within 0.12 Å of its measured place, and every H within 0.23 Å. A measured place of H is often rough, above all where it was found with X-rays, which hardly see H and put it too near the atom that it is bonded to."], "notes_on_the_results": {"notes": ["The strongest bonds, judged by their lengths, form separate C₁₃H₁₇O₂NS groups, and the shortest contact between those is H–H at 2.16 Å. Between atoms other than H it is C–O at 3.28 Å.", "No moments survive from a start with parallel spins.", "The band gap is direct, at the zone-boundary point k = (0, 0.5, −0.5). The conduction bands are as low at the zone-boundary point k = (0, 0.5, 0), to within 0.01 eV. Here k is in the reciprocal axes of the conventional cell."]}, "run_times": {"relaxation_and_ground_state": ["The learned potential PET-MAD, first guess at the structure, which DFT may not use (68 atoms): 52 s on 4 vCPUs (AMD EPYC).", "r²SCAN+rVV10 single point (68 atoms, 18 k-points, spin-polarised): 15 s on 16 vCPUs (AMD EPYC).", "r²SCAN+rVV10 relaxation, 3 runs (68 atoms): from 22 s (18 k-points, 2 steps) to 37 s (18 k-points, 14 steps) on 16 vCPUs, summing to 87 s.", "r²SCAN+rVV10 single point with band energies, 2 runs (68 atoms, 18 k-points): 14 s (bands at 15 k-points) and 25 s (bands at 77 k-points) on 16 vCPUs (AMD EPYC).", "Together these used 41 vCPU-minutes."]}}